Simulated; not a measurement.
{"formula": "Li4NI", "space_group": "Pbcm", "property": "effective masses", "method": {"name": "r²SCAN without spin–orbit coupling or phonons, as the bare bands' conductivity masses, averaged over each edge's carriers at 300 K", "program": "The DFT code and BoltzTraP2 26.3.1", "known_error": "We have no test on bands as narrow as its holes', whose masses depend strongly on the functional, and whose real carriers often hop as small polarons, while in our tests the electrons' masses of 12 semiconductors were 8% off HSE06's."}, "notes": ["A carrier's mass is the harmonic mean over directions.", "The distance to the next band is the least at one k-point, among the states within 0.1 eV of the edge.", "Coordinates of k are in the reciprocal axes of the conventional cell.", "The remaining notes are on the crystal's structure and ground state.", "The gap in r²SCAN is typically 20 to 30% too narrow, by our tests."], "caution": "The crystal's structure or ground state is in some doubt; see the notes after the results.", "structure": {"cell": {"a": 7.072, "b": 7.913, "c": 7.738}, "sites": [["Li", "4c", 0.0198, 0.25, 0], ["Li", "4d", 0.0341, 0.5062, 0.25], ["Li", "8e", 0.2652, 0.5199, 0.5274], ["N", "4a", 0, 0, 0], ["I", "4d", 0.4805, 0.6613, 0.25]], "relaxed_in": "r²SCAN", "starting_structure": "a calculated one from the Alexandria database"}, "values": {"electron_mass_mₑ": 0.36, "electron_masses_by_direction_mₑ": {"along a": 0.32, "along b": 0.38, "along c": 0.39}, "electron_density_of_states_mass_mₑ": 0.35, "effective_density_of_conduction_states_at_300_K_per_cm3": 5.3e+18, "conduction_bottom_at": "Γ", "distance_to_the_next_conduction_band_eV": 0.63, "hole_mass_mₑ": 3.8, "hole_masses_by_direction_mₑ": {"along c": 2.3, "along b": 3.0, "along a": 44}, "hole_density_of_states_mass_mₑ": 5.9, "effective_density_of_valence_states_at_300_K_per_cm3": 3.6e+20, "valence_top_at": "zone-boundary point k = (0.5, 0, 0)", "distance_to_the_next_valence_band_eV": 0.01}, "ground_state": {"method": "r²SCAN", "program": "dft", "energy_above_hull_meV_per_atom": 28, "magnetic_order": "none"}, "notes_on_the_results": {"notes": ["The valence band comes within 0.02 eV of its top at Γ too.", "The remaining notes are on the crystal's structure and ground state.", "Learned potentials relaxed some other structures of this formula and put them higher, and DFT didn't calculate them, so one may still be lower."]}, "run_times": {"this_property": ["r²SCAN single point with band energies, 6 runs (24 atoms, 24 k-points): from 8 s (bands at 35 k-points) to 28 s (bands at 320 k-points) on 16 vCPUs, summing to 2.0 min.", "r²SCAN single point with band energies (24 atoms, 24 k-points, bands at 1 k-point): 14 s on 4 vCPUs (Intel Xeon).", "BoltzTraP2, band interpolation and Boltzmann transport (24 atoms, 10 bands, 382 irreducible k-points): 15 s on 4 vCPUs (AMD EPYC).", "Together these used 34 vCPU-minutes."]}}